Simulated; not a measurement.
{"formula": "Rb2CoVS4", "space_group": "Fddd", "property": "refractive index and optical absorption", "method": {"name": "r²SCAN+rVV10 by independent particles, moved to HSE06's gap, without excitons, local fields, phonons or spin–orbit coupling", "program": "dft", "known_error": "We have no test on magnets, and in our tests on 54 other crystals with direct gaps over 1.2 eV, it missed the refractive index measured below the gap by 3% on average."}, "notes": ["HSE06 can open a false gap in a magnetic chalcogenide, pnictide or intermetallic compound of V, Cr, Fe, Co or Ni that is really a metal, or make a real gap far too wide: in one of our tests three times the measured one.", "The onsets share the error of HSE06's gap. In our tests on 44 magnetic insulators of 3d metals, HSE06 missed the measured gap, mostly an edge of absorption, by 0.7 eV on average, and was usually too wide.", "The remaining notes are on the crystal's structure and ground state.", "r²SCAN's large moments can open a gap in a chalcogenide or pnictide of Fe, Co or Ni that is really a metal, as FeSe is, though a real gap may also be over twice as wide.", "r²SCAN+rVV10 can choose the wrong magnetic order, or give one to a crystal that really has none."], "caution": "Some of these results are doubtful; see the notes after them.", "values": {"refractive_index_at_long_wavelengths": 2.32, "electronic_permittivity": 5.39, "refractive_index_at_589_nm": 2.24, "refractive_index_at_589_nm_by_polarisation": {"along a": 2.52, "along b": 2.24, "along c": 2.14}, "birefringence_at_long_wavelengths": 0.569, "birefringence_at_589_nm": 0.111, "abbe_number": null, "onset_of_direct_absorption_at_1_per_μm_eV": 1.75, "onset_above_band_gap_eV": 0.02, "onset_of_direct_absorption_at_10_per_μm_eV": 1.92, "direct_absorption_at_589_nm_per_μm": 12, "efficiency_of_an_ideal_solar_cell_0.5_μm_thick_by_direct_absorption_percent": 27.1}, "structure": {"origin_choice": 2, "cell": {"a": 5.403, "b": 13.149, "c": 23.336}, "sites": [["Rb", "16g", 0.125, 0.125, 0.4476], ["Co", "8a", 0.125, 0.125, 0.125], ["V", "8b", 0.125, 0.125, 0.625], ["S", "32h", 0.1165, 0.2804, 0.9276]], "relaxed_in": "r²SCAN+rVV10", "starting_structure": "a calculated one from the Alexandria database"}, "ground_state": {"method": "r²SCAN+rVV10", "program": "dft", "energy_above_hull_meV_per_atom": 0, "magnetic_order": "antiferromagnetic", "kind_of_order_is_decided_in_this_method": false}, "notes_on_the_results": {"notes": ["Every transition is moved up by 0.95 eV, which makes the least direct gap 1.73 eV, as in HSE06. That is also its band gap.", "The transition across r²SCAN+rVV10's least direct gap is weak: its Kane energy 2|p|²/m is 0.02 eV, as a mean over polarisations (0.00 along a, 0.00 along b and 0.04 along c). That is summed over the 2 transitions within about 0.03 eV of the lowest. The first transition at that point whose mean Kane energy is 1 eV or more lies 1.92 eV higher.", "Some polarisation reaches 1 per μm at 1.73 eV, and at 1.87 eV all of them do, a spread of 0.13 eV. By axis, it is first reached at 1.78 eV along a, 1.85 eV along b and 1.73 eV along c.", "Up to 9 eV, the mean ε₂, smoothed by 0.1 eV, has peaks of 2.6 at 2.0 eV, 3.3 at 2.7 eV, 6.0 at 4.6 eV and 4.8 at 6.3 eV.", "Light of 589 nm lies above the direct gap, so the index there is the real part of a complex one, which we haven't tested and which can change fast with the wavelength. The mean index rises by 0.0336 from 656 to 486 nm, for an Abbe number of 36.9, which doesn't count, since the crystal absorbs at or near those wavelengths.", "Sunlight (AM1.5G) offers 21.6 mA/cm² above the band gap of 1.73 eV, of which a film 500 nm thick on a mirror, with no reflection at its front, absorbs 20.5. With only the radiative loss of a perfect absorber with that gap, a film's efficiency would be 27.1%. That is as uncertain as the absorption near the edge.", "The shift exceeds the gap that it corrects, so the strength of the absorption near the edge is uncertain. Where that absorption is strong, the index is uncertain too, even at long wavelengths. In a magnet one shift for all transitions is crude, and those within an ion's own shell, which colour many such crystals, are missing. Its magnetic order, with its orbitals, has less symmetry than the given structure, and so adds to any difference between polarisations. Domains, or warmth, would average that part out.", "The order of its spins splits polarisations that the given structure makes alike, so the spread of the onsets is unsure, and the birefringence may owe something to that order.", "The remaining notes are on the crystal's structure and ground state.", "The magnetic order is undecided, since the lowest states are too close to rank with confidence.", "The gap depends on the order: in r²SCAN+rVV10 and on the same k-points, another state, with a net moment of 2.0 μB per formula unit, has a gap that is 0.09 eV narrower.", "In its magnetic order, a distortion strains the crystal by up to 0.7% and shifts atoms by up to 0.04 Å, which is averaged out in the structure that is given."]}, "run_times": {"this_property": ["HSE06 single point with band energies (32 atoms, 12 k-points, bands at 7 k-points, spin-polarised): 98 s on 32 vCPUs (Intel Xeon).", "r²SCAN+rVV10 single point with independent-particle optics (32 atoms, 80 k-points, 333 bands, k·p interpolation between the k-points, spin-polarised): 2.6 min on 16 vCPUs (AMD EPYC).", "r²SCAN+rVV10 single point with independent-particle optics (32 atoms, 80 k-points, 1 k-point for the optics, 88 empty bands, spin-polarised): 8.7 min on 16 vCPUs (Intel Xeon).", "Together these used 3.9 vCPU-hours."]}}